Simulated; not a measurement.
{"formula": "Sm4MgRh", "space_group": "F-43m", "property": "optical response and colour of a metal", "method": {"name": "r²SCAN", "program": "our DFT code", "known_error": "In our tests on 21 metals, its reflectance near 633 nm missed the measured one by 4 percentage points in the median, but by 19 to 28 in copper, TiN and AuAl₂, and in an earlier test by 38 in VN."}, "notes": ["The spectrum is that of independent particles, without local fields or spin–orbit coupling. The free electrons' damping isn't calculated, but taken as 0.1 eV. The transitions between bands are smeared by 0.1 eV, and their lifetimes, which would smooth peaks and dips, are left out.", "A reflectance is a flat surface's at normal incidence, and the colour is that of its mirror reflection in daylight. They and ε are means over polarisations. The film is free-standing and has that mean ε, and the sunlight is AM1.5G. The sphere is far smaller than the wavelength, and a value for a range is a mean over photon energy. The dip is the lowest clear local minimum from 390 to 750 nm, and its place is only rough.", "The 4f electrons of Sm are held in the core, so every transition from or to them is missing.", "The lowest plasmon is taken as the first energy at which ε₁ rises through zero with an ε₂ under 2, or under 5 if that zero is sharp. The strongest peak of energy loss can lie far higher. Over 8 eV ε₁ often grazes zero, so the plasmon can be many eV wide, and another zero could have counted. Its energy hasn't been tested against measurement.", "The remaining notes are on the crystal's structure and ground state.", "Sm is calculated as trivalent, with its 4f electrons held in the core, so their moment and levels are left out. Its PAW file is pslibrary's, regenerated with an added f projector that was set by agreement with VASP."], "values": {"unscreened_plasma_energy_of_free_electrons_eV": 1.59, "lowest_plasmon_eV": 11.91, "interband_onset_eV": null, "reflectance_percent": {"450 nm": 55, "550 nm": 60, "633 nm": 55, "650 nm": 55}, "permittivity_at_633_nm": {"ε1": -0.41, "ε2": 22}, "dip_in_reflectance": {"wavelength_nm": 660, "reflectance_percent": 55}, "interband_ε2": {"0.5 eV": 90, "0.75 eV": 60, "1 eV": 47, "1.25 eV": 28, "1.5 eV": 22, "2 eV": 22, "3 eV": 12, "5 eV": 4.1}, "plasmonic_quality_−ε1/ε2_at_633_nm": 0.02, "colour_CIELAB": {"L*": 81, "a*": -3, "b*": 2, "C*": 3}, "sunlight_absorbed_by_an_opaque_piece_percent": 40, "daylight_through_a_10_nm_film_percent": 22, "absorption_of_a_small_sphere_in_water_um2_per_um3": {"400 to 700 nm": 16, "700 to 1350 nm": 5.4}, "mean_interband_ε2_from_800_to_2500_nm": 46}, "structure": {"cell": {"a": 13.947}, "sites": [["Sm", "16e", 0.0964, 0.0964, 0.0964], ["Sm", "24f", 0.3135, 0, 0], ["Sm", "24g", 0.5622, 0.25, 0.25], ["Mg", "16e", 0.3289, 0.3289, 0.3289], ["Rh", "16e", 0.8918, 0.8918, 0.8918]], "relaxed_in": "r²SCAN", "starting_structure": "a calculated one from the Materials Project"}, "ground_state": {"method": "r²SCAN", "program": "our DFT code", "energy_above_hull_meV_per_atom": 0, "magnetic_order_without_4f_moments": "none"}, "notes_on_the_results": {"notes": ["With the transitions between bands, the lowest plasmon lies at 11.91 eV, where the mean ε₁ rises through zero and ε₂, with the free electrons' part, is 0.54.", "Up to 8 eV, the mean ε₂ of the transitions between bands has a local peak of 5.1 at 5.8 eV. It is already over 1 at 0.3 eV, the lowest energy that is looked at, so no onset is given. A clear window, in which it stays under 1 just above the plasmon, is looked for only where the plasmon lies under 5 eV.", "The absorption of a small sphere of it in water has no strong, clear peak between 0.5 and 5 eV, but rises to 129 μm² per μm³ by 5 eV. The sphere's plasmon needs ε₁ near −3.5 and a small ε₂."]}, "run_times": {"this_property": ["Our DFT code, r²SCAN single point with independent-particle optics (24 atoms, 5×5×5 k-mesh, 428 bands, k·p interpolation between the k-points): 3.7 min on 4 vCPUs (AMD EPYC)."]}}